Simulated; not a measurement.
{"what": "The passage of one Cr atom through monolayer 1T-ZrS₂ with one S vacancy in the upper face.", "series": ["Metals through monolayer 1T-ZrS₂ with one S vacancy in the upper face (the metal changes)", "Cr through openings in monolayer 1T-ZrS₂ (the opening changes)", "Cr through sheets with one chalcogen vacancy in the upper face (the sheet changes)"], "method": "Plane-wave PAW DFT in our DFT code, with a smooth cutoff about 480 eV, Gaussian smearing of 0.01 eV, a dipole correction and a search for lower electronic states at each minimum and top. Structures, and every value that names no other method, are from r²SCAN+rVV10 on Γ alone, at its own lattice constant. The values of HSE06+rVV10, rev-vdW-DF2, RPBE are single points at those structures, and not their own minima or saddles. HSE06's rVV10 has our DFT code's own fitted damping. RPBE has no dispersion. Each value under energies includes the change that r²SCAN+rVV10 gave on a Γ-centred 3×3 k-mesh. The periodic cell is neutral, with one guest, and the sheet free-standing, with no substrate, metal film or field. Energies are static, with no zero-point or thermal terms, and with collinear spin and no spin–orbit coupling.", "search": "The learned potential PET-MAD-S 1.6 proposed the structures: it dropped the atom on up to ten spots of each face (or of one, where they're alike) and put it at 16 random places in the sheet, all within 2.7 Å of the defect's middle, and relaxed 15 ways through, of which 3 had their minima relaxed in DFT. The minima and tops given here were then relaxed in r²SCAN+rVV10, with every atom free and the cell fixed, the tops by a climbing elastic band. The atom was also dropped into the widest channel in r²SCAN+rVV10 itself. The path is the lowest over all those hops, which may be joined through copies by symmetry. Hops that looked far lower than the highest weren't climbed. No path was tried on which the atom stays behind in place of one of the sheet's, so a lower route may exist. Bands were split at their relaxed dips, which then count as stops. The landings and the path were chosen on the coarser k-mesh. In choosing the deepest minimum, one more within 0.15 eV of the lowest was also compared on the finer one.", "lab_check": "The barriers are unchecked, as we found no measured one for a metal's passage through a known opening. Against related measurements, mostly on supported sheets or bulk crystals, r²SCAN+rVV10 missed two of our marks. Taking a top under the free atom's energy plus 0.3 eV as passable, it gave 4 of 5 reported outcomes (3 of them inferred with DFT's help), but not the only one that was blocked, Au at bilayer silica. For K on graphene it gave a binding 46% (0.46 eV) stronger, and a height just over 7% lower, than those on graphite, against marks of 25% and 7%. It met our marks on 6 bond lengths in graphene's holes (1.2% off on average; 4 are EXAFS fits of N-doped carbon powders) and on adatoms' sites and magnetism (5 of 6 right, but not Co's site).", "known_errors": "The search can miss a lower path or minimum. A second one, with other random starts and twice the effort, moved 5 of 58 random cases' barriers by over 0.1 eV: one down by 0.4 eV (53%), and four up by 8 to 14%. Another learned potential led DFT to a barrier over 0.1 eV lower in 2 of 27 (by 4 to 5%), and to such a deeper minimum in 1 of 28 (by 7% of its binding). Cells about twice as large moved 10 barriers by 0.05 eV on average (1.5% of their mean, but 45% of the smallest), and their binding energies by up to 7%, though the cases that depend most on the k-mesh weren't among them. In 4 cases VASP, on the same structures, differed by up to 0.02 eV in the barrier (at most 8%) and up to 0.13 eV in the binding energy (29% of that one).", "definitions": "A minimum counts if the guest has pulled none of the sheet's atoms from its place and lies within 3.5 Å of the defect's axis, or else only where no other was found. A landing is the lowest such one that an atom dropped from that side relaxed into, which can lie within the sheet, or at which the proposed paths stopped at over 1.9 Å from the middle on that side, if the way from there has the same top. A barrier is the path's top over that landing, so it leaves out the energy to get away again afterwards. The binding energy is the free atom's and the empty sheet's, less that of the deepest minimum that counts, which needn't lie on the path. A height is over the sheet's middle plane, as that lies about the atom. The solid metal is antiferromagnetic bcc Cr. A stop at which one of the sheet's atoms has crossed to the other face is no landing.", "empty_sheet": {"cell": "Zr16S31", "unstrained_lattice_constant_A": 3.678, "faces_are_alike": false, "widest_straight_channel_radius_to_the_nuclei_A": 2.06, "cell_moment_muB": {"r²SCAN+rVV10": 0.0, "HSE06+rVV10": 0.0, "rev-vdW-DF2": 0.0, "RPBE": 0.0}, "highest_filled_and_lowest_empty_level_from_the_upper_vacuum_eV": {"r²SCAN+rVV10": [-5.3, -5.15], "HSE06+rVV10": [-5.33, -5.0]}, "about": "This is the lowest form that was found from starts near the plain cut. One whose atoms have hopped to other sites could be lower.", "largest_move_as_the_opening_relaxed_A": 0.44}, "free_atom_moment_muB": {"r²SCAN+rVV10": 6.0, "HSE06+rVV10": 6.0, "rev-vdW-DF2": 6.0, "RPBE": 6.0}, "outcome": "A trap lies on the path, out of which the atom has to climb about 2.0 eV in r²SCAN+rVV10, more than the barrier from above. In r²SCAN+rVV10 the cell's moment is 4 μB at the upper landing and 2 at the top, so the barrier assumes that the spin changes freely on the way.", "energies": {"barrier_from_above_eV": {"r²SCAN+rVV10": 1.76, "HSE06+rVV10": 1.83, "rev-vdW-DF2": 1.34, "RPBE": 1.4}, "barrier_from_below_eV": {"r²SCAN+rVV10": 1.95, "HSE06+rVV10": 1.83, "rev-vdW-DF2": 1.83, "RPBE": 1.89}, "binding_energy_eV": {"r²SCAN+rVV10": 2.8, "HSE06+rVV10": 2.51, "rev-vdW-DF2": 3.09, "RPBE": 2.48}, "top_over_the_free_atom_eV": {"r²SCAN+rVV10": -0.65, "HSE06+rVV10": -0.5, "rev-vdW-DF2": -1.07, "RPBE": -0.46}, "top_over_the_deepest_minimum_eV": {"r²SCAN+rVV10": 2.15, "HSE06+rVV10": 2.01, "rev-vdW-DF2": 2.02, "RPBE": 2.02}, "deepest_minimum_over_the_solid_metal_eV": {"r²SCAN+rVV10": 0.95}, "top_over_the_solid_metal_eV": {"r²SCAN+rVV10": 3.1}, "deepest_minimum_over_an_adatom_on_the_perfect_sheet_eV": {"r²SCAN+rVV10": -0.03, "HSE06+rVV10": -0.01, "rev-vdW-DF2": -0.08, "RPBE": 0.0}, "top_over_an_adatom_on_the_perfect_sheet_eV": {"r²SCAN+rVV10": 2.12, "HSE06+rVV10": 2.0, "rev-vdW-DF2": 1.94, "RPBE": 2.02}}, "landing_from_above": {"height_A": 2.07, "nearest_neighbours_A": {"S": [2.41, 2.41], "Zr": [3.0, 3.0, 3.32]}, "guest_hirshfeld_moment_muB": 4.26, "guest_bader_charge_e": 0.47, "largest_move_of_a_sheet_atom_A": 0.27, "cell_moment_muB": {"r²SCAN+rVV10": 4.0, "HSE06+rVV10": 4.0, "rev-vdW-DF2": 4.0, "RPBE": 4.0}, "highest_filled_and_lowest_empty_level_from_the_upper_vacuum_eV": {"r²SCAN+rVV10": [-5.07, -4.96], "HSE06+rVV10": [-5.13, -4.82]}}, "landing_from_below": {"height_A": -2.06, "nearest_neighbours_A": {"S": [2.27, 2.27, 2.28], "Zr": [3.08, 3.08, 3.08]}, "guest_hirshfeld_moment_muB": 3.61, "guest_bader_charge_e": 0.91, "largest_move_of_a_sheet_atom_A": 0.15, "cell_moment_muB": {"r²SCAN+rVV10": 2.0, "HSE06+rVV10": 2.0, "rev-vdW-DF2": 2.0, "RPBE": 2.0}, "about_the_moments": "On the finer k-mesh r²SCAN+rVV10 gives the cell 2.22 μB, so these moments, and the splitting of any levels, come partly from the coarser one.", "highest_filled_and_lowest_empty_level_from_the_upper_vacuum_eV": {"r²SCAN+rVV10": [-5.41, -5.22], "HSE06+rVV10": [-5.45, -5.07]}}, "deepest_minimum": {"height_A": -1.92, "nearest_neighbours_A": {"S": [2.27, 2.27, 2.27], "Zr": [2.92, 2.92, 2.92]}, "guest_hirshfeld_moment_muB": 3.21, "guest_bader_charge_e": 0.68, "largest_move_of_a_sheet_atom_A": 0.23, "cell_moment_muB": {"r²SCAN+rVV10": 2.0, "HSE06+rVV10": 2.0, "rev-vdW-DF2": 2.0, "RPBE": 2.0}, "highest_filled_and_lowest_empty_level_from_the_upper_vacuum_eV": {"r²SCAN+rVV10": [-5.53, -5.31], "HSE06+rVV10": [-5.63, -5.18]}}, "top_of_the_path": {"height_A": 0.94, "nearest_neighbours_A": {"S": [2.38, 2.39, 2.41], "Zr": [2.77, 2.87, 2.92]}, "guest_hirshfeld_moment_muB": 3.7, "guest_bader_charge_e": 0.83, "sheet_bonds_opened": ["S–Zr from 2.54 to 3.66 Å"], "largest_move_of_a_sheet_atom_A": 1.22, "cell_moment_muB": {"r²SCAN+rVV10": 2.0, "HSE06+rVV10": 2.0, "rev-vdW-DF2": 2.0, "RPBE": 2.0}, "highest_filled_and_lowest_empty_level_from_the_upper_vacuum_eV": {"r²SCAN+rVV10": [-5.2, -5.02], "HSE06+rVV10": [-5.26, -4.88]}, "energy_of_bending_the_sheet_alone_eV": 2.13}, "path": {"about": "From above to below, in r²SCAN+rVV10, without the finer mesh. Energies count from the landing from above, and the images' include the smearing's entropy.", "steps": [{"minimum_eV": 0.0, "height_A": 2.07, "nearest_neighbours_A": {"S": [2.41, 2.41], "Zr": [3.0, 3.0, 3.32]}}, {"hop": "climbed", "images_height_A": [2.07, 1.69, 1.13, 0.94, 0.95, 1.01, 1.17, 1.84, 2.28], "images_eV": [0.0, 0.23, 0.93, 1.55, 1.32, 1.33, 1.0, 0.16, -0.45], "images_cell_moment_muB": [4.0, 4.0, 4.0, 2.0, 2.0, 2.0, 2.0, 2.0, 2.0]}, {"minimum_eV": -0.45, "height_A": 2.28, "nearest_neighbours_A": {"S": [2.3, 2.32, 2.33], "Zr": [2.97, 3.1, 3.1]}}, {"hop": "climbed", "top_eV": 1.54, "images_height_A": [2.28, 1.22, 1.0, 0.2, -1.14, -2.26, -2.74, -2.85, -2.06], "images_eV": [-0.45, 0.71, 1.33, 1.54, 0.95, 0.9, 0.34, 0.43, -0.34], "images_cell_moment_muB": [2.0, 2.0, 2.0, 2.0, 4.0, 2.0, 2.0, 2.0, 2.0]}, {"minimum_eV": -0.34, "height_A": -2.06, "nearest_neighbours_A": {"S": [2.27, 2.27, 2.28], "Zr": [3.08, 3.08, 3.08]}}], "crosses_this_far_from_the_axis_A": 1.8, "higher_paths_tops_eV": [2.29, 2.29, 2.41]}, "structures": {"about": "Cartesian positions in Å, from r²SCAN+rVV10, of the guest and of 24 of the sheet's atoms about its way.", "cell": [[14.714, 0.0, 0.0], [-7.357, 12.742, 0.0], [0.0, 0.0, 17.0]], "empty": ["Zr -2.12 1.22 -0.30", "S -1.79 -1.03 -1.42", "S -1.84 3.08 1.37", "S -3.85 2.22 -1.59", "Zr 1.88 -5.37 0.07", "Zr 0.00 -2.44 -0.30", "S 1.75 -3.13 1.37", "S 0.00 -4.44 -1.59", "Zr 2.12 1.22 -0.30", "S 3.59 0.05 1.37", "S 1.79 -1.03 -1.42", "Zr 0.00 4.25 0.01", "S 1.84 3.08 1.37", "S 0.00 2.06 -1.42", "Zr 3.68 -2.12 0.01", "S 3.85 2.22 -1.59", "S -5.50 -3.17 1.46", "Zr -5.59 1.06 0.07", "S -3.59 0.05 1.37", "S -5.53 -1.05 -1.41", "Zr -1.88 -5.37 0.07", "Zr -3.68 -2.12 0.01", "S -1.75 -3.13 1.37", "S -3.68 -4.26 -1.41"], "landing_from_above": ["Cr -1.35 -0.78 1.86", "Zr -1.92 1.12 -0.39", "S -1.91 -1.11 -1.65", "S -1.80 3.03 1.34", "S -3.83 2.18 -1.53", "Zr 1.84 -5.33 0.07", "Zr 0.01 -2.22 -0.39", "S 1.73 -3.08 1.34", "S -0.03 -4.41 -1.53", "Zr 2.00 1.15 -0.18", "S 3.56 0.00 1.43", "S 1.86 -1.02 -1.52", "Zr 0.00 4.27 0.01", "S 1.79 3.08 1.43", "S 0.05 2.12 -1.52", "Zr 3.69 -2.14 0.01", "S 3.78 2.18 -1.42", "S -5.48 -3.16 1.45", "Zr -5.52 1.06 0.05", "S -3.57 0.03 1.40", "S -5.56 -1.05 -1.44", "Zr -1.84 -5.31 0.05", "Zr -3.69 -2.13 -0.06", "S -1.76 -3.11 1.40", "S -3.69 -4.29 -1.44"], "landing_from_below": ["Cr 0.00 0.00 -2.21", "Zr -2.11 1.22 -0.33", "S -1.88 -1.09 -1.52", "S -1.85 3.07 1.38", "S -3.85 2.23 -1.58", "Zr 1.89 -5.35 0.08", "Zr 0.00 -2.44 -0.33", "S 1.73 -3.13 1.38", "S 0.00 -4.45 -1.58", "Zr 2.11 1.22 -0.33", "S 3.58 0.07 1.38", "S 1.88 -1.09 -1.52", "Zr 0.00 4.24 0.02", "S 1.85 3.07 1.38", "S 0.00 2.17 -1.52", "Zr 3.67 -2.12 0.02", "S 3.85 2.22 -1.58", "S -5.49 -3.17 1.48", "Zr -5.58 1.04 0.08", "S -3.58 0.07 1.38", "S -5.54 -1.05 -1.41", "Zr -1.89 -5.35 0.08", "Zr -3.67 -2.12 0.02", "S -1.73 -3.13 1.38", "S -3.68 -4.28 -1.41"], "deepest_minimum": ["Cr 0.00 0.00 -2.05", "Zr -1.98 1.14 -0.24", "S -1.92 -1.11 -1.58", "S -1.83 3.08 1.40", "S -3.77 2.18 -1.52", "Zr 1.88 -5.32 0.07", "Zr 0.00 -2.29 -0.24", "S 1.75 -3.13 1.40", "S 0.00 -4.36 -1.52", "Zr 1.98 1.14 -0.24", "S 3.58 0.04 1.40", "S 1.92 -1.11 -1.58", "Zr 0.00 4.21 -0.03", "S 1.83 3.08 1.40", "S 0.00 2.22 -1.58", "Zr 3.64 -2.10 -0.03", "S 3.77 2.18 -1.52", "S -5.48 -3.16 1.47", "Zr -5.55 1.04 0.06", "S -3.58 0.04 1.40", "S -5.55 -1.04 -1.41", "Zr -1.88 -5.32 0.07", "Zr -3.65 -2.10 -0.03", "S -1.75 -3.13 1.40", "S -3.68 -4.29 -1.41"], "top_of_the_path": ["Cr -1.42 -0.95 0.88", "Zr -2.06 1.32 -0.75", "S -1.80 -1.05 -1.49", "S -1.81 3.01 1.11", "S -3.97 2.29 -1.84", "Zr 2.00 -5.49 0.10", "Zr 0.30 -3.11 0.68", "S 2.28 -3.59 2.02", "S 0.09 -4.36 -1.40", "Zr 2.05 1.27 -0.02", "S 3.70 0.18 1.63", "S 1.29 -1.10 -0.31", "Zr -0.02 4.30 -0.19", "S 1.77 3.22 1.40", "S 0.18 2.11 -1.59", "Zr 3.71 -2.12 0.49", "S 3.76 2.12 -1.45", "S -5.49 -3.14 1.31", "Zr -5.55 1.12 -0.10", "S -3.53 0.13 1.12", "S -5.68 -1.00 -1.59", "Zr -1.93 -5.34 -0.16", "Zr -3.81 -2.12 -0.33", "S -2.07 -3.18 1.46", "S -3.71 -4.28 -1.63"]}, "run_times": ["relaxation with r²SCAN+rVV10 in our DFT code (3 atoms): 7 s on 8 vCPUs (AMD EPYC).", "starting structures, relaxed by the learned potential PET-MAD-S 1.6 (47 atoms): 32 s on 4 vCPUs (AMD EPYC).", "r²SCAN+rVV10 relaxations in our DFT code, with searches for lower electronic states, 35 runs (47 to 48 atoms): 45 to 1,482 s each on 16 vCPUs (AMD EPYC, AMD EPYC 9755, Intel Xeon).", "a search for resting places and paths, by the learned potential PET-MAD-S 1.6 (48 atoms): 569 s on 8 vCPUs (Intel Xeon).", "r²SCAN+rVV10 climbing elastic band in our DFT code, with a search for lower electronic states at its top, 11 runs (48 atoms): 269 to 2,820 s each on 16 vCPUs (AMD EPYC, Intel Xeon).", "single points in our DFT code, with searches for lower electronic states, by r²SCAN+rVV10, rev-vdW-DF2, RPBE, 7 runs (1 to 48 atoms): 35 to 661 s each on 16 vCPUs (AMD EPYC, AMD EPYC 9755, Intel Xeon, Intel Xeon 6975P-C).", "HSE06+rVV10 single point in our DFT code, started from r²SCAN+rVV10's, with searches for lower electronic states, 3 runs (48 atoms): 25 to 39 s each on one H100.", "HSE06+rVV10 single point in our DFT code, started from r²SCAN+rVV10's, with searches for lower electronic states (48 atoms): 733 s on 16 vCPUs (Intel Xeon).", "single points in our DFT code, with searches for lower electronic states, by r²SCAN+rVV10 (47 atoms): 135 s on 16 vCPUs (AMD EPYC 9755).", "HSE06+rVV10 single point in our DFT code, started from r²SCAN+rVV10's, with searches for lower electronic states, 2 runs (1 to 47 atoms): 17 to 35 s each on one H200.", "r²SCAN+rVV10 relaxation of the solid metal in our DFT code (2 atoms): 10 s on 8 vCPUs (AMD EPYC)."]}